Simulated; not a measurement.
{"what": "The least recoil energy that knocks As off a surface, as in sputtering and in the ion step of plasma atomic layer etching", "surface": "bare InAs(110)", "kick": "It's given to the As atom, along the outward normal.", "series": "Other records change the material, its ending, the modifier, its coverage, the kicked atoms or the angle.", "method": "Born–Oppenheimer molecular dynamics in plane-wave PAW DFT, with r²SCAN in VASP, a cutoff of 400 eV and no dipole correction. It has a shifted 2×2 mesh, Gaussian smearing of 0.08 eV, whose free energy it follows, and the PAW files As and In_d.", "search": "The kicked atoms are given one common velocity, and the rest start still, at 0 K. Velocity Verlet moves them on VASP's forces, with no thermostat and a time step that keeps each move under about 0.1 Å. As bonds stretch, the electrons are solved again from spin-polarised starts, and a lower state is taken. A trial near the threshold then goes back to about where that state became the lower. The energy that it still gains is added to the outward motion of the kicked atoms and their ligands. A trial ends once the leading atom has turned back, or has come clear, with whatever it carries, by 2.5 Å more than the covalent radii's sum and at least 4 Å, or by 0.8 Å less once it's over the whole slab and pulled by under 0.2 eV/Å. One that does neither in 1.6 ps or 700 steps, or that nears the slab's next image, counts as not leaving. One that is clear counts as leaving if it has energy to spare. That is its kinetic energy along the normal, less the binding that remains and the numerical drift of the total energy, of which a hot molecule, or one with atoms that weren't kicked, is charged only its rise's share. The binding comes from the slab and the fragment calculated apart, each neutral and as it stands. Kicks are tried until one that takes it off and one that doesn't lie within 6%. That assumes that a stronger kick never does less, which can fail where the atom runs into others or can take them with it. Where that seemed likely, a weaker kick was tried too.", "limits": "This is one site and one direction, and counts only the first flight. What leaves is taken to be neutral, and the electrons stay in their lowest state that was found. Their total spin is free to change, which a real flight may be too quick for, and would then cost more. There are no vibrations, which would spread the threshold, and no spin–orbit coupling, which would lower it for a heavy open-shell atom. It isn't the ion energy at which sputtering begins, since an ion passes on only part of its energy, and that has to be turned outwards.", "check_against_measurements": "Three thresholds in r²SCAN were checked against electron-beam damage. A threshold's largest part is the energy to free an atom, which was checked by 24 elements' cohesive energies, without zero-point or spin–orbit terms. In r²SCAN those are a mean of 0.36 eV (6%) off, and the differences between elements 0.51 eV (25%), of which 94% have the right sign. The three thresholds meet the marks that were set beforehand, and those differences miss theirs, of 20%. Neither check has a surface of this sort, so it's unchecked.", "slab": "In₃₀As₃₀, over 157 Å². The slab was cut from the bulk crystal, with 5 atomic layers and a bare, relaxed back. The lowest 2 are held. Its lattice is r²SCAN+rVV10's, from our DFT code. Its free atoms were relaxed in r²SCAN in VASP, to a largest force of 0.03 eV/Å.", "threshold_in_r²SCAN": {"eV": 6.51, "between_eV": [6.505, 6.863], "found": "where the spare energy vanishes, by interpolation", "the_As_leaves_just_above_it_as": "As", "ratio_to_the_frozen_removal_energy": 1.29}, "the_kicked_atoms": {"about": "In r²SCAN, before the kick. Bonds are judged by distance, up to 1.25 times the covalent radii's sum, but none is counted between a compound's cations, and only one for an H on a non-metal. Bader's charges scatter by about 0.1 e between like atoms.", "kicked_mass_Da": 74.9, "depth_of_the_As_under_the_highest_atom_Å": 0.0, "bonds_to_the_rest_Å": {"As–In": [2.61, 2.61, 2.67]}, "Bader_charges_e": {"the_kicked_As": -0.66, "mean_of_the_atoms_that_hold_it": {"In": 0.73}}, "the_slab's_gap_on_these_k_points_eV": 1.71}, "frozen_removal_energy": {"about": "The energy to take the kicked atoms far away with every atom frozen, theirs and the slab's, as single points on the r²SCAN structure. The slab and the free atoms are each neutral, and each the lowest that a few starting spins led to. The other methods start from r²SCAN's electronic states, and only rVV10 has long-range dispersion. Nothing relaxes, so it's more than a desorption energy.", "eV": {"r²SCAN": 5.05, "r²SCAN+rVV10": 5.21, "PBEsol": 5.25, "RPBE": 4.34, "HSE06": 4.99}, "the_methods": "agree that it costs energy", "spread_eV": 0.91, "spread_%_of_r²SCAN's": 18.1, "moments_in_r²SCAN_μB": {"free As": 3, "the slab that is left": 1.0}}, "trials_in_r²SCAN": [{"kick_eV": 6.505, "outcome": "As comes clear, but would fall back", "after_fs": 259, "steps_calculated": 68, "highest_rise_Å": 4.09, "kinetic_energy_along_the_normal_eV": 0.09, "binding_that_remains_eV": 0.12, "spare_eV": -0.01, "gained_by_changes_of_spin_state_eV": 0.03, "drift_of_the_total_energy_%_of_the_kick": -0.3}, {"kick_eV": 6.863, "outcome": "As leaves", "after_fs": 184, "steps_calculated": 57, "highest_rise_Å": 4.1, "kinetic_energy_along_the_normal_eV": 0.68, "binding_that_remains_eV": 0.12, "spare_eV": 0.58, "gained_by_changes_of_spin_state_eV": 0.05, "drift_of_the_total_energy_%_of_the_kick": -0.3}, {"kick_eV": 7.364, "outcome": "As leaves", "after_fs": 153, "steps_calculated": 54, "highest_rise_Å": 4.08, "kinetic_energy_along_the_normal_eV": 1.4, "binding_that_remains_eV": 0.1, "spare_eV": 1.31, "gained_by_changes_of_spin_state_eV": 0.07, "drift_of_the_total_energy_%_of_the_kick": -0.1}], "the_slowest_flight_that_left": {"about": "In r²SCAN, after the kick of 6.863 eV. The rise, the kinetic energy and the pull are along the normal, for the centre of mass of the kicked atoms with any ligands that hung on them, less any that have broken away. Their moment is that within the PAW spheres, which hold only part of it.", "columns": ["fs", "rise_Å", "kinetic_energy_eV", "the_cell's_potential_energy_eV", "pull_back_eV_per_Å", "moment_μB"], "rows": [[13.93, 0.57, 6.07, 0.78, 2.41, 0.0], [25.8, 1.02, 4.81, 1.98, 3.15, 0.0], [42.39, 1.55, 3.2, 3.34, 2.68, 0.32], [62.58, 2.07, 2.12, 4.11, 1.46, 0.9], [86.14, 2.57, 1.47, 4.58, 1.07, 1.05], [112.88, 3.05, 1.09, 4.83, 0.6, 1.12], [142.08, 3.51, 0.86, 5.04, 0.42, 1.2], [178.83, 4.02, 0.69, 5.36, 0.22, 1.25]], "hardest_pull_eV_per_Å": 3.23, "at_a_rise_of_Å": 1.28, "as_As_comes_clear": {"angle_from_the_normal_deg": 36, "kinetic_energy_of_its_sideways_motion_eV": 0.37, "kinetic_energy_of_the_slab_eV": 0.4, "largest_move_of_an_atom_of_the_slab_Å": 0.82}}, "least_energy_of_a_particle_that_could_give_the_kick": {"about": "By the kinematics of one elastic head-on collision, from the r²SCAN threshold. They hold only for one direct hit from behind the atom, as by an electron that has crossed a thin foil, and aren't thresholds for a plasma's ions.", "an_ion_eV": {"He": 33.8, "Ne": 9.73, "Ar": 7.17, "Kr": 6.53, "Xe": 7.03}, "an_electron_keV": 188.0}, "tests_of_the_method": {"The frozen removal energy in r²SCAN on a Γ-centred 3×3 mesh": {"eV": 5.0, "difference_eV": -0.05, "difference_%": -0.9}, "The frozen removal energy in r²SCAN with harder or semicore PAW files at 600 eV": {"eV": 5.03, "difference_eV": -0.01, "difference_%": -0.3}}, "structure": {"about": "In Å, with atoms counted from 0.", "cell": [[12.903, 0.0, 0.0], [0.0, 12.165, 0.0], [0.0, 0.0, 23.1]], "symbols": ["In", "In", "In", "In", "In", "In", "As", "As", "As", "As", "As", "As", "In", "In", "In", "In", "In", "In", "As", "As", "As", "As", "As", "As", "In", "In", "In", "In", "In", "In", "As", "As", "As", "As", "As", "As", "In", "In", "In", "In", "In", "In", "As", "As", "As", "As", "As", "As", "In", "In", "In", "In", "In", "In", "As", "As", "As", "As", "As", "As"], "positions": [[8.601, 0.43, 2.723], [8.602, 6.512, 2.723], [0.0, 0.429, 2.724], [0.0, 6.512, 2.722], [4.301, 0.43, 2.723], [4.301, 6.512, 2.723], [10.752, 1.718, 2.001], [10.752, 7.801, 2.0], [2.15, 1.718, 2.001], [2.15, 7.801, 2.0], [6.451, 1.719, 2.0], [6.451, 7.801, 2.0], [10.753, 3.001, 4.326], [10.752, 9.083, 4.326], [2.15, 3.001, 4.326], [2.151, 9.083, 4.326], [6.451, 3.0, 4.326], [6.451, 9.083, 4.326], [0.0, 4.536, 4.421], [0.0, 10.617, 4.421], [4.301, 4.535, 4.42], [4.301, 10.618, 4.421], [8.602, 4.535, 4.42], [8.602, 10.618, 4.421], [12.902, 6.076, 6.571], [0.002, 12.159, 6.572], [4.294, 6.078, 6.572], [4.294, 12.165, 6.57], [8.606, 6.078, 6.573], [8.612, 12.162, 6.572], [2.147, 7.634, 6.573], [2.147, 1.556, 6.577], [6.45, 7.628, 6.571], [6.453, 1.546, 6.571], [10.754, 7.634, 6.574], [10.758, 1.555, 6.576], [2.155, 9.088, 8.818], [2.154, 3.008, 8.823], [6.449, 9.078, 8.819], [6.448, 2.993, 8.82], [10.741, 9.087, 8.821], [10.738, 3.005, 8.823], [4.304, 10.625, 8.722], [4.305, 4.543, 8.728], [8.594, 10.624, 8.725], [8.591, 4.542, 8.728], [-0.003, 10.618, 8.725], [12.898, 4.536, 8.725], [4.293, 0.427, 10.438], [4.294, 6.513, 10.439], [8.605, 0.426, 10.441], [8.605, 6.511, 10.443], [12.901, 0.429, 10.425], [12.901, 6.512, 10.425], [6.448, 1.716, 11.159], [6.45, 7.803, 11.159], [10.752, 1.722, 11.158], [10.753, 7.806, 11.157], [2.147, 1.723, 11.157], [2.146, 7.807, 11.153]], "held_atoms": [0, 1, 2, 3, 4, 5, 6, 7, 8, 9, 10, 11, 12, 13, 14, 15, 16, 17, 18, 19, 20, 21, 22, 23], "kicked_atoms": [54], "direction_of_the_kick": [0, 0, 1], "moves_of_over_0.2_Å_by_the_end_of_the_trial_at_6.863_eV": {"In 39": [-0.02, -0.24, 0.2], "As 42": [0.07, 0.24, 0.32], "As 44": [-0.06, 0.25, 0.32], "In 48": [0.54, 0.26, 0.46], "In 50": [-0.55, 0.2, 0.58], "As 54": [0.04, -1.28, 4.1]}}, "run_times": ["r²SCAN relaxation in VASP (60 atoms): 1,490 s on 32 vCPUs (Intel Xeon).", "single point in VASP (r²SCAN), 9 runs (59 to 60 atoms): 167 to 2,823 s each on 32 vCPUs (AMD EPYC, Intel Xeon).", "single points of a free atom or molecule in VASP, in several spin states (r²SCAN), 2 runs (1 atoms): 26 to 42 s each on 16 vCPUs (AMD EPYC, Intel Xeon).", "a leg of a r²SCAN trajectory in VASP, 11 runs (60 atoms): 1,783 to 5,651 s each on 32 vCPUs (AMD EPYC, Intel Xeon).", "single points in VASP (r²SCAN, r²SCAN+rVV10, PBEsol, RPBE), 2 runs (59 to 60 atoms): 217 to 858 s each on 32 vCPUs (AMD EPYC, Intel Xeon).", "single points of a free atom or molecule in VASP, in several spin states (r²SCAN, r²SCAN+rVV10, PBEsol, RPBE) (1 atoms): 74 s on 16 vCPUs (AMD EPYC).", "r²SCAN single point in VASP, with Bader's charges by critic2 (60 atoms): 303 s on 32 vCPUs (Intel Xeon).", "single points in VASP (r²SCAN, HSE06), 2 runs (59 to 60 atoms): 3,653 to 7,809 s each on 32 vCPUs (AMD EPYC).", "single points of a free atom or molecule in VASP, in several spin states (r²SCAN, HSE06) (1 atoms): 44 s on 16 vCPUs (AMD EPYC)."]}